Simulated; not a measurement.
{"formula": "Sr4BiO7", "space_group": "P2_1", "property": "relaxed structure and formation energy", "method": {"name": "r²SCAN", "program": "dft", "known_error": "On oxides and halides in our tests, it missed measured formation enthalpies by 0.07 eV per atom and volumes by 1% on average. Its competing phases and elements may have used any of our builds. Put on one zero, their energies agreed within 0.13 meV per atom in nine of ten, but about one magnetic run in fifty ended in another state."}, "notes": ["The values with spin–orbit coupling rest on a further run, with no atom moved and the spins started along c. All the others leave it out. In our tests on four compounds of Pb, formation energies lay 0.12 eV per atom below measured enthalpies on average without the coupling, and 0.03 below with it.", "The hull is built from a list of measured and predicted phases of these elements, in the same method. Most of those were relaxed by a learned potential and then loosely by DFT, which in a few left the potential's cell as it was.", "Without spin–orbit coupling, which lowers free atoms of Tl, Pb, Bi and Po, the cohesive energy is too high.", "A label such as Sr1 counts that element's sites, in the structure's order.", "The formation energy is relative to fcc Sr (ferromagnetic in r²SCAN, unlike the real metal; the moments lower that metal by about 8 meV per Sr atom), rhombohedral Bi and O₂ molecules.", "Our list of phases has no other structure of this formula, so none was compared.", "Where the moments lie on non-metals, the gap in r²SCAN can be far narrower than a hybrid functional's.", "r²SCAN can choose the wrong magnetic order, or give one to a crystal that really has none."], "caution": "Some of these results are doubtful; see the notes after them.", "structure": {"cell": {"a": 7.071, "b": 6.047, "c": 9.21, "beta": 99.97}, "sites": [["Sr", "2a", -0.0003, 0, 0.3805], ["Sr", "2a", 0.1154, 0.5428, 0.0794], ["Sr", "2a", 0.4023, 0.4968, 0.4404], ["Sr", "2a", 0.4898, 0.4914, 0.871], ["Bi", "2a", 0.2436, 0.003, 0.7525], ["O", "2a", 0.048, 0.4389, 0.3351], ["O", "2a", 0.166, 0.2999, 0.8628], ["O", "2a", 0.2151, 0.8383, 0.9449], ["O", "2a", 0.2645, 0.1896, 0.5664], ["O", "2a", 0.3187, 0.8845, 0.3212], ["O", "2a", 0.3231, 0.7135, 0.6492], ["O", "2a", 0.4617, 0.5513, 0.16]], "relaxed_in": "r²SCAN", "before_relaxation": {"source": "a calculated one from the Alexandria database", "space_group": "P2_1", "cell": {"a": 7.14, "b": 6.15, "c": 9.311, "beta": 99.58}, "sites": [["Sr", "2a", 0.0044, 0, 0.3784], ["Sr", "2a", 0.1166, 0.5438, 0.0784], ["Sr", "2a", 0.4027, 0.4993, 0.4415], ["Sr", "2a", 0.4928, 0.4805, 0.8657], ["Bi", "2a", 0.2413, 0.0006, 0.7533], ["O", "2a", 0.0505, 0.4293, 0.3328], ["O", "2a", 0.1632, 0.3018, 0.8603], ["O", "2a", 0.213, 0.8461, 0.951], ["O", "2a", 0.263, 0.1874, 0.5651], ["O", "2a", 0.3197, 0.8756, 0.3242], ["O", "2a", 0.3249, 0.7096, 0.6528], ["O", "2a", 0.4611, 0.5516, 0.1596]]}}, "values": {"formation_energy_eV_per_atom": -2.339, "energy_above_hull_meV_per_atom": 52, "cohesive_energy_eV_per_atom": 4.78, "band_gap_eV": 1.14, "gap_is_direct": true, "least_direct_gap_eV": 1.14, "density_g_per_cm3": 5.75, "volume_Å3_per_atom": 16.16, "magnetic_order": "ferromagnetic", "kind_of_order_is_decided_in_this_method": false, "net_moment_μB_per_formula_unit": 1.0, "formation_energy_with_spin_orbit_eV_per_atom": -2.302, "band_gap_with_spin_orbit_eV": 1.13, "dimensions_of_bonding": 3, "is_polar": true, "nearest_neighbours_Å": {"Bi–O": 2.07, "Sr–O": 2.35}, "neighbours": {"Sr1": "7 O at 2.51 to 2.75 Å [2 more O at 3.44 to 3.52 Å]", "Sr2": "7 O (6 at 2.35 to 2.65 and 1 at 3.19 Å) and 1 Bi at 3.20 Å", "Sr3": "8 O at 2.47 to 2.82 Å", "Sr4": "9 O (7 at 2.49 to 3.02 and 2 at 3.42 to 3.49 Å) [1 more O at 3.65 Å]", "Bi": "6 O at 2.07 to 2.18 Å [BiO₆ octahedron, angles 86 to 93°]", "O1, O2, O4 and O6": "1 Bi at 2.08 to 2.18 Å and 4 Sr at 2.47 to 2.82 Å", "O3": "1 Bi at 2.07 Å and 4 Sr (1 at 2.35, 2 at 2.62 and 1 at 3.02 Å)", "O5": "5 Sr (4 at 2.49 to 2.77 and 1 at 3.19 Å)", "O7": "1 Bi at 2.12 Å and 5 Sr (4 at 2.43 to 2.73 and 1 at 3.42 Å)"}, "shortest_distances_of_other_pairs_Å": {"Sr–Sr": 3.42}, "lowest_mixture_of_other_formulas": [{"formula": "Sr6Bi2O11", "space_group": "P1", "share_of_atoms": 0.792, "formation_energy_eV_per_atom": -2.376, "structure_is_by_analogy": true}, {"formula": "SrO2", "space_group": "C2/c", "share_of_atoms": 0.125, "formation_energy_eV_per_atom": -2.097, "structure_is_from": "OQMD"}, {"formula": "SrO", "space_group": "Fm-3m", "share_of_atoms": 0.083, "formation_energy_eV_per_atom": -2.976, "structure_is_from": "the Materials Project"}], "energy_above_that_mixture_meV_per_atom": 52}, "notes_on_the_results": {"notes": ["DFT reaches this structure both by itself and after a learned potential has taken the relaxation's first steps. No distortion of lower symmetry was looked for, except any that an order of spins or orbitals brings, so the crystal may be unstable against one.", "The lowest orders that were compared lie within 1 meV per magnetic atom of each other, so in this method the crystal would order only below about 10 K, if at all, unless other pairs of spins couple more strongly.", "Through its 7 to 9 O, each Sr shares faces with 2 to 7 Sr and 0 to 2 Bi, edges with 1 to 5 Sr and 0 to 3 Bi, and corners with 5 to 9 Sr and 0 to 3 Bi. Through its 6 O, Bi shares faces with 4 Sr, edges with 4 Sr, and corners with 6 Sr.", "The SrO₂ in the mixture lies 9 meV per atom below a measured form, which is in space group I4/mmm (COD 1010114).", "The magnetic order is undecided, since the lowest states are too close to rank with confidence.", "The band gap is direct, at the zone-boundary point k = (0.5, 0, −0.5). Both edges of the gap belong to the minority spin. Here k is in the reciprocal axes of the conventional cell."]}, "run_times": {"relaxation_and_ground_state": ["The learned potential PET-MAD, first guess at the structure, which DFT may not use (24 atoms): 14 s on 4 vCPUs (AMD EPYC).", "r²SCAN single point, 5 runs (24 atoms, 24 k-points): from 16 s (light settings) to 47 s (spin-polarised) on 4 vCPUs (AMD EPYC), summing to 2.8 min.", "r²SCAN single point, 14 runs (spin-polarised): from 12 s (24 atoms, 30 k-points, light settings) to 89 s (48 atoms, 48 k-points) on 16 vCPUs (AMD EPYC), summing to 6.4 min.", "r²SCAN relaxation, 2 runs (24 atoms, spin-polarised): 21 s (18 k-points, 6 steps) and 45 s (48 k-points, 8 steps) on 16 vCPUs (AMD EPYC).", "r²SCAN single point with band energies, 4 runs (24 atoms, spin-polarised): from 21 s (18 k-points, bands at 17 k-points) to 88 s (96 k-points, bands at 86 k-points) on 16 vCPUs (AMD EPYC), summing to 3.9 min.", "r²SCAN+SOC single point with band energies (24 atoms, 18 k-points, bands at 17 k-points): 2.1 min on 16 vCPUs (AMD EPYC).", "Together these used 3.8 vCPU-hours."]}}